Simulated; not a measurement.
{"material": "amorphous SiO₂/largely crystalline HfO₂ with an oxide layer of 50% Ba and 50% Pa", "family": "dipole layers between amorphous silica and largely crystalline hafnia", "design": {"dopant": "Ba", "codopant": "Pa", "share": 50}, "added_cations_1e14_per_cm2": {"Ba": 3.63, "Pa": 3.63}, "method": "Learned potentials made this structure. NEP89 quenched the two films, and PET-MAD relaxed them, and then, with every mass set to 25 u, melted the middle of the stack at 5000 K, held it at 3200 K for 4.5 ps, cooled it to 1400 K in 9 ps and then to 100 K, and relaxed it. r²SCAN at 500 eV (PAW, Γ point, dipole correction) then relaxed it for up to 12 steps, towards 0.12 eV/Å. Atoms tagged 0 stayed where the potentials put them, and those tagged 2 moved as one body. The undoped stacks' and crystalline oxides' values were calculated beforehand in the DFT code, with the same PAW files. A threshold shift is the vacuum step of a blank, which is the same stack with a layer of HfO₂, less this stack's.", "check_against_measurements": "This method missed its check: for six elements, differences between mean shifts were 0.32 V off, where 0.25 was allowed and predicting no change gives 0.44. That supports a large change's direction, and not its size. The other quantities are unchecked. No measured shift was compared for Ba. No measured shift was compared for Pa.", "limits": "There is no silicon channel, gate metal or fixed charge, and the layer was put at the interface by hand. The potentials have no explicit long-range electrostatics. PET-MAD's energies favour large dipoles more than r²SCAN's do, so it probably exaggerates differences between layers. The slab's free faces can set its gap. The melt's height is fixed by an assumed volume for each oxide, which the added thickness mostly repeats.", "note": "This is one small glass. Its step scatters from glass to glass by 0.6 to 1.2 V, depending on the layer, so only the mean of many is a prediction. A state's shares are as the DFT code divides it among the atoms, and another division would give other shares.", "zero_of_the_shifts": "The blank only adds HfO₂ to HfO₂, which should shift nothing, yet its vacuum step lies 0.26 ± 0.05 V from that of the stack with no layer, for an unknown cause. So the zero of these shifts is unsure by about that much, and those from the blank were mostly more negative than the measured ones.", "threshold_shift_of_all_cells_V": {"mean": -0.665, "standard_error": 0.073, "cells": 128, "mean_from_the_stack_with_no_layer": -0.401}, "r2SCAN": {"vacuum_step_hafnia_less_silica_eV": -1.873, "slab_gap_eV": 2.556, "highest_filled_state_shares": {"O": 0.94, "Si": 0.04, "Hf": 0.0, "Pa": 0.0, "Ba": 0.02}, "lowest_empty_state_shares": {"O": 0.12, "Si": 0.0, "Hf": 0.01, "Pa": 0.86, "Ba": 0.0}, "threshold_shift_V": 0.303, "largest_force_left_eV_per_angstrom": 0.102, "dopants": {"Ba": {"effective_coordination_number": 5.31, "oxygen_bond_angstrom": 2.746, "share_of_its_oxygens_on_Si": 0.8, "share_of_its_oxygens_on_Hf": 0.2}, "Pa": {"effective_coordination_number": 4.93, "oxygen_bond_angstrom": 2.143, "share_of_its_oxygens_on_Si": 0.33, "share_of_its_oxygens_on_Hf": 0.5}}, "Si_O_Si_bridges": 41, "oxygens_on_one_Si": 14, "O_O_bonds": 0}, "structure_from_the_learned_potentials": {"cell_angstrom": [10.5, 10.5, 30.0], "elements": "O Si Si O O Si Si O O Si O O O O O O Si Si O O O O O Si O O O O O Si O O Si Si Si O O O O O Si O Si O O Si O Si O O O O O O Si Si Si O Si O Si O O O O O Si Si Si O O O O O O O Hf O O Hf Hf O Hf O Hf O O Hf O O O Hf O O Hf O Hf O O Hf O O O O Hf O O O Hf Hf O O O Hf O Hf O Hf O O O Hf O Hf O Hf O O O Hf O O Hf O O Hf O Hf O O O Hf O O O O O O Pa Ba Ba Pa O O O O O Pa O Ba O O O Pa Ba O", "tags": "0111011010010010000011001111000001011000110100110100011000110100110110001221211212112121121222211112112222122112222121112112211212111221221121221111111111111111111111", "positions_angstrom": [[3.617, 1.126, 7.465], [0.144, 0.274, 11.669], [6.81, 1.851, 11.068], [7.679, 0.944, 10.044], [2.63, 7.328, 5.638], [9.383, 8.221, 12.38], [3.855, 1.471, 11.447], [6.095, 4.151, 5.875], [0.158, 1.341, 15.85], [1.507, 3.139, 6.261], [9.418, 0.23, 6.092], [1.399, 7.768, 9.88], [2.141, 4.634, 6.022], [0.182, 6.115, 6.084], [6.232, 3.167, 10.258], [10.441, 2.784, 5.929], [6.279, 2.517, 6.066], [1.749, 6.162, 6.414], [7.219, 9.412, 6.944], [8.988, 1.961, 8.015], [3.385, 0.2, 12.395], [9.399, 9.871, 12.232], [2.459, 2.173, 5.364], [8.832, 9.543, 7.045], [7.574, 2.418, 12.316], [3.83, 8.841, 10.54], [9.474, 7.505, 10.929], [3.133, 8.056, 12.908], [9.32, 8.074, 6.649], [2.61, 7.685, 8.734], [4.846, 8.746, 6.405], [6.202, 2.205, 7.664], [6.778, 5.261, 6.866], [0.864, 8.476, 14.57], [9.443, 6.507, 7.02], [10.29, 1.037, 10.281], [5.525, 6.752, 11.198], [1.699, 2.822, 7.856], [9.465, 6.393, 8.652], [7.808, 2.2, 5.614], [3.481, 7.494, 14.46], [8.101, 7.699, 13.16], [3.26, 8.761, 6.182], [0.551, 5.398, 10.692], [5.09, 1.649, 5.349], [9.194, 1.832, 6.39], [3.086, 1.591, 9.986], [2.882, 9.248, 11.827], [9.324, 9.931, 8.543], [0.247, 7.831, 13.222], [3.969, 6.852, 9.048], [2.619, 8.9, 7.659], [6.53, 4.688, 8.366], [1.368, 9.721, 11.468], [7.131, 4.359, 16.185], [3.077, 2.262, 8.492], [6.088, 8.315, 7.311], [6.265, 6.781, 6.821], [0.051, 6.709, 9.954], [0.433, 1.465, 12.743], [3.602, 1.123, 5.834], [3.386, 2.695, 12.356], [8.343, 5.433, 6.521], [1.749, 6.509, 8.022], [5.414, 1.063, 11.308], [10.184, 8.633, 15.672], [5.746, 3.326, 8.743], [9.072, 0.875, 9.236], [4.981, 7.679, 10.06], [5.972, 8.356, 8.944], [3.092, 10.142, 5.331], [4.138, 3.494, 8.592], [1.404, 2.656, 20.966], [0.266, 7.964, 22.645], [0.314, 9.715, 24.6], [9.399, 6.211, 20.741], [1.68, 9.714, 23.125], [1.401, 9.72, 21.008], [1.343, 8.066, 18.985], [6.929, 2.707, 23.144], [0.019, 7.964, 20.546], [5.518, 0.962, 22.655], [7.977, 2.704, 19.064], [1.68, 4.463, 19.15], [9.521, 4.458, 24.236], [9.314, 4.468, 18.872], [8.373, 9.711, 24.665], [2.602, 2.592, 19.035], [3.987, 0.765, 18.832], [8.04, 4.457, 22.857], [8.515, 9.901, 17.174], [6.929, 6.208, 23.143], [3.116, 9.712, 24.659], [8.375, 6.211, 24.665], [1.68, 2.713, 23.122], [6.658, 9.711, 20.943], [5.302, 8.001, 20.475], [2.001, 7.489, 15.155], [9.37, 2.764, 20.679], [6.932, 9.709, 23.139], [9.382, 9.75, 20.672], [7.776, 3.095, 17.052], [5.559, 2.707, 24.616], [5.513, 4.457, 22.657], [1.679, 6.214, 23.125], [2.795, 7.964, 22.841], [6.199, 0.055, 15.976], [8.044, 7.959, 22.852], [9.519, 7.96, 24.235], [5.407, 4.446, 20.618], [3.143, 5.835, 17.278], [5.515, 7.953, 22.656], [8.374, 2.707, 24.669], [9.521, 0.96, 24.234], [5.56, 6.206, 24.616], [3.605, 4.49, 15.951], [0.264, 4.462, 22.644], [5.335, 0.967, 20.489], [3.051, 2.972, 17.213], [2.391, 9.897, 17.183], [0.316, 2.713, 24.601], [2.692, 9.703, 19.403], [6.655, 2.661, 20.991], [4.262, 4.461, 24.237], [5.558, 9.71, 24.606], [2.614, 6.397, 19.057], [1.414, 6.293, 20.948], [2.797, 0.961, 22.839], [9.292, 1.034, 18.848], [4.262, 7.96, 24.237], [4.177, 6.027, 20.304], [6.625, 6.274, 20.988], [10.49, 1.053, 20.572], [2.793, 4.466, 22.841], [0.315, 6.211, 24.602], [7.96, 9.771, 19.201], [0.268, 0.967, 22.643], [4.264, 0.96, 24.236], [3.952, 5.959, 14.379], [4.176, 2.862, 20.287], [8.046, 0.96, 22.849], [0.136, 4.463, 20.508], [3.117, 2.712, 24.652], [3.116, 6.214, 24.656], [6.638, 8.102, 18.915], [4.508, 8.484, 15.227], [5.512, 4.173, 16.172], [1.536, 9.957, 14.411], [8.001, 6.192, 19.012], [2.71, 5.202, 11.909], [8.192, 1.768, 14.626], [4.395, 10.308, 16.54], [6.653, 4.397, 19.09], [2.217, 3.646, 14.616], [3.824, 1.245, 15.134], [7.695, 4.336, 14.681], [9.222, 7.988, 18.857], [0.056, 10.27, 17.08], [4.156, 9.743, 20.852], [7.464, 5.296, 12.122], [3.909, 8.129, 18.93], [6.716, 0.965, 19.005], [1.34, 0.917, 18.996], [2.016, 1.63, 14.187], [7.373, 8.064, 15.503], [7.498, 5.827, 16.916]]}, "structure_after_r2SCAN": {"cell_angstrom": [10.5, 10.5, 30.0], "elements": "O Si Si O O Si Si O O Si O O O O O O Si Si O O O O O Si O O O O O Si O O Si Si Si O O O O O Si O Si O O Si O Si O O O O O O Si Si Si O Si O Si O O O O O Si Si Si O O O O O O O Hf O O Hf Hf O Hf O Hf O O Hf O O O Hf O O Hf O Hf O O Hf O O O O Hf O O O Hf Hf O O O Hf O Hf O Hf O O O Hf O Hf O Hf O O O Hf O O Hf O O Hf O Hf O O O Hf O O O O O O Pa Ba Ba Pa O O O O O Pa O Ba O O O Pa Ba O", "tags": "0111011010010010000011001111000001011000110100110100011000110100110110001221211212112121121222211112112222122112222121112112211212111221221121221111111111111111111111", "positions_angstrom": [[3.617, 1.126, 7.465], [0.158, 0.416, 11.61], [6.822, 1.87, 11.075], [7.652, 0.935, 10.04], [2.63, 7.328, 5.638], [9.373, 8.392, 12.294], [3.865, 1.533, 11.44], [6.095, 4.151, 5.875], [0.369, 1.753, 15.727], [1.507, 3.139, 6.261], [9.418, 0.23, 6.092], [1.436, 7.728, 9.916], [2.141, 4.634, 6.022], [0.182, 6.115, 6.084], [6.22, 3.169, 10.259], [10.441, 2.784, 5.929], [6.279, 2.517, 6.066], [1.749, 6.162, 6.414], [7.219, 9.412, 6.944], [8.988, 1.961, 8.015], [3.322, 0.283, 12.36], [9.413, 10.044, 12.221], [2.459, 2.173, 5.364], [8.832, 9.543, 7.045], [7.619, 2.46, 12.291], [3.809, 8.926, 10.433], [9.487, 7.732, 10.825], [3.077, 8.2, 12.784], [9.32, 8.074, 6.649], [2.61, 7.685, 8.734], [4.846, 8.746, 6.405], [6.202, 2.205, 7.664], [6.778, 5.261, 6.866], [0.817, 8.56, 14.565], [9.443, 6.507, 7.02], [10.263, 1.152, 10.232], [5.477, 6.817, 11.22], [1.699, 2.822, 7.856], [9.465, 6.393, 8.652], [7.808, 2.2, 5.614], [3.511, 7.705, 14.306], [8.069, 7.849, 13.008], [3.26, 8.761, 6.182], [0.367, 5.478, 10.81], [5.09, 1.649, 5.349], [9.194, 1.832, 6.39], [3.094, 1.601, 9.986], [2.848, 9.369, 11.689], [9.324, 9.931, 8.543], [0.199, 7.985, 13.194], [3.969, 6.852, 9.048], [2.619, 8.9, 7.659], [6.53, 4.688, 8.366], [1.336, 9.83, 11.336], [7.234, 4.719, 16.004], [3.077, 2.262, 8.492], [6.088, 8.315, 7.311], [6.265, 6.781, 6.821], [0.008, 6.766, 9.962], [0.537, 1.609, 12.648], [3.602, 1.123, 5.834], [3.396, 2.793, 12.314], [8.343, 5.433, 6.521], [1.749, 6.509, 8.022], [5.419, 1.103, 11.372], [10.23, 8.595, 15.77], [5.746, 3.326, 8.743], [9.04, 0.88, 9.221], [4.965, 7.717, 10.047], [5.972, 8.356, 8.944], [3.092, 10.142, 5.331], [4.138, 3.494, 8.592], [1.517, 3.102, 20.737], [0.367, 8.432, 22.422], [0.416, 10.183, 24.377], [9.521, 6.68, 20.489], [1.782, 10.182, 22.902], [1.491, 10.171, 20.807], [1.461, 8.514, 18.776], [7.031, 3.175, 22.921], [0.123, 8.432, 20.326], [5.62, 1.43, 22.432], [8.084, 3.147, 18.895], [1.796, 4.911, 18.938], [9.622, 4.926, 24.013], [9.404, 4.924, 18.681], [8.475, 10.179, 24.442], [2.698, 2.998, 18.826], [4.078, 1.198, 18.648], [8.142, 4.925, 22.634], [8.705, 10.396, 16.845], [7.031, 6.676, 22.92], [3.218, 10.18, 24.436], [8.476, 6.679, 24.442], [1.782, 3.181, 22.899], [6.775, 10.167, 20.701], [5.428, 8.462, 20.244], [2.05, 7.634, 15.032], [9.491, 3.219, 20.486], [7.034, 10.177, 22.916], [9.47, 10.204, 20.494], [7.87, 3.475, 16.892], [5.661, 3.175, 24.393], [5.615, 4.924, 22.434], [1.781, 6.682, 22.902], [2.897, 8.432, 22.618], [6.282, 0.285, 15.803], [8.145, 8.427, 22.629], [9.621, 8.428, 24.012], [5.507, 4.902, 20.397], [3.34, 6.221, 17.11], [5.616, 8.421, 22.434], [8.475, 3.175, 24.446], [9.623, 1.428, 24.011], [5.662, 6.673, 24.393], [3.702, 4.838, 15.785], [0.365, 4.93, 22.421], [5.439, 1.425, 20.261], [3.102, 3.333, 16.996], [2.524, 10.236, 17.01], [0.418, 3.181, 24.378], [2.796, 10.148, 19.242], [6.762, 3.116, 20.772], [4.364, 4.929, 24.014], [5.66, 10.177, 24.383], [2.736, 6.837, 18.844], [1.53, 6.753, 20.731], [2.899, 1.429, 22.616], [9.358, 1.456, 18.671], [4.364, 8.428, 24.014], [4.298, 6.496, 20.08], [6.752, 6.746, 20.739], [10.59, 1.492, 20.344], [2.895, 4.934, 22.618], [0.417, 6.679, 24.379], [8.087, 10.242, 18.977], [0.37, 1.435, 22.42], [4.365, 1.428, 24.013], [4.032, 6.196, 14.192], [4.294, 3.326, 20.04], [8.148, 1.428, 22.626], [0.251, 4.916, 20.279], [3.218, 3.18, 24.429], [3.218, 6.682, 24.434], [6.755, 8.551, 18.668], [4.511, 8.723, 15.071], [5.615, 4.539, 16.007], [1.277, 10.135, 14.569], [8.11, 6.65, 18.801], [2.715, 5.36, 11.787], [8.252, 2.022, 14.638], [4.493, 10.532, 16.402], [6.776, 4.861, 18.896], [2.292, 3.98, 14.442], [3.816, 1.413, 14.995], [7.795, 4.636, 14.51], [9.327, 8.492, 18.654], [0.232, 10.507, 16.768], [4.265, 10.185, 20.669], [7.601, 5.388, 11.949], [4.04, 8.601, 18.703], [6.803, 1.412, 18.786], [1.44, 1.314, 18.772], [2.045, 1.976, 14.101], [7.429, 8.364, 15.296], [7.621, 6.184, 16.727]]}, "run_times": ["melt and quench of 2 cells with the learned potential PET-MAD, 64 runs (166 atoms): 2,533 to 7,048 s each on 4 vCPUs (AMD EPYC, Intel Xeon).", "r²SCAN relaxation, 128 runs (166 atoms): 292 to 1,799 s each on 16 vCPUs (AMD EPYC, Intel Xeon).", "HSE06 single point, 4 runs (166 atoms): 450 to 884 s each on 16 vCPUs (AMD EPYC, Intel Xeon)."]}